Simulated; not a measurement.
{"formula": "Mn5SnCl12", "space_group": "C2/m", "property": "band gap", "method": {"name": "HSE06, without phonons or spin–orbit coupling, but for the values that name the coupling", "program": "dft", "known_error": "We have no test on such salts of divalent manganese, and in our tests on ten ionic halides without moments, to which it gave 4 to 6 eV, HSE06 was 1.1 to 2.6 eV narrower than the measured band gap."}, "notes": ["Whether the gap is direct is left open, since the calculated cell is nearly 3 copies of a smaller one, whose bands it folds together.", "Excitations within a partly filled d shell can absorb light far below this gap.", "That is with the moments along c, and is only an estimate, since a magnet's band edges may be other states in the two methods.", "The remaining notes are on the crystal's structure and ground state.", "r²SCAN+U+rVV10 can choose the wrong magnetic order, or give one to a crystal that really has none."], "caution": "The crystal's structure or ground state is in some doubt; see the notes after the results.", "structure": {"cell": {"a": 6.541, "b": 11.327, "c": 11.808, "beta": 100.64}, "sites": [["Mn", "2a", 0, 0, 0], ["Mn", "4g", 0, 0.3336, 0], ["Mn", "4h", 0, 0.1667, 0.5], ["Sn", "2d", 0, 0.5, 0.5], ["Cl", "4i", 0.1751, 0, 0.6261], ["Cl", "4i", 0.3735, 0, 0.1181], ["Cl", "8j", 0.1285, 0.1663, 0.8843], ["Cl", "8j", 0.2255, 0.3165, 0.6261]], "relaxed_in": "r²SCAN+U+rVV10 (U = 1.7 eV on Mn)", "starting_structure": "a calculated one from the Alexandria database"}, "values": {"band_gap_eV": 4.04, "gap_type": null, "least_direct_gap_eV": null, "band_gap_with_spin_orbit_eV": 4.03, "sizes_of_the_largest_moments_within_atomic_spheres_μB": {"Mn": 4.53}}, "ground_state": {"method": "r²SCAN+U+rVV10", "program": "dft", "energy_above_hull_meV_per_atom": 27, "band_gap_eV": 3.41, "band_gap_with_spin_orbit_eV": 3.41, "magnetic_order": "ferrimagnetic", "kind_of_order_is_decided_in_this_method": false}, "notes_on_the_results": {"notes": ["The gap with spin–orbit coupling is HSE06's, less the 0.01 eV that the coupling takes from the gap in r²SCAN+U+rVV10 on this structure.", "The remaining notes are on the crystal's structure and ground state.", "The magnetic order is undecided, since the lowest states are too close to rank with confidence."]}, "run_times": {"this_property": ["HSE06 single point with band energies (18 atoms, 12 k-points, bands at 5 k-points, spin-polarised): 64 s on 16 vCPUs (AMD EPYC)."]}}